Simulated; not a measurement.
{"formula": "PrNi", "space_group": "Cmcm", "property": "relaxed structure and ground state", "method": {"name": "PBE", "program": "our DFT code", "in_general": "The crystal is relaxed with density functional theory in our DFT code, a plane-wave PAW code, using PBE, a GGA functional, with spin. DFT starts from a learned potential's guess (PET-MAD or PET-OMat) where that lies near the starting structure, and from the starting structure too where the guess goes far. A few collinear magnetic orders are tried wherever a moment survives, and the relaxation keeps the starting symmetry unless such an order lowers it. All this is at 0 K, for perfectly ordered crystals, without zero-point energy, spin–orbit coupling, a Hubbard U or long-range dispersion forces.", "caveats": ["Holding 4f in the core can leave false steps in formation energy against La and Lu, which keep it in the valence. We haven't measured them in PBE. A frozen 4f shell overstates the lanthanides' contraction. In our r²SCAN tests against measured cells, insulators' volumes were typically 2% too large with Pr or Nd and 1 to 2% too small with Dy to Tm, against 0.5% too large with Y, La or Lu.", "Our PAW files hold the 4f electrons of Pr in the core, as those of a trivalent ion, so its 4f moments and levels are left out unless a method treats that shell by name."]}, "notes": ["Pr is calculated as trivalent, with its 4f electrons held in the core, so their moment and levels are left out. Its PAW file is pslibrary's, regenerated by Quantum ESPRESSO 7.5's atomic code with an added f projector that was set by agreement with VASP.", "Holding 4f in the core can leave false steps in formation energy against La and Lu, which keep it in the valence. We haven't measured them in PBE. A frozen 4f shell overstates the lanthanides' contraction. In our r²SCAN tests against measured cells, insulators' volumes were typically 2% too large with Pr or Nd and 1 to 2% too small with Dy to Tm, against 0.5% too large with Y, La or Lu."], "structure": {"cell": {"a": 3.892, "b": 10.749, "c": 4.33}, "sites": [["Pr", "4c", 0, 0.1377, 0.25], ["Ni", "4c", 0, 0.4309, 0.25]], "relaxed_in": "PBE", "starting_structure": "a measured one from the Crystallography Open Database", "before_relaxation": {"space_group": "Cmcm", "cell": {"a": 3.831, "b": 10.543, "c": 4.369}, "sites": [["Pr", "4c", 0, 0.1382, 0.25], ["Ni", "4c", 0, 0.4276, 0.25]]}}, "values": {"volume_Å3_per_atom": 22.64, "density_g_per_cm3": 7.32, "formation_energy_eV_per_atom": -0.284, "band_gap_eV": 0.0, "magnetic_order_without_4f_moments": "none"}, "measured": ["Measured at an unlisted temperature: a = 3.831 Å, b = 10.543 Å and c = 4.369 Å (Physical Review B 68, 134452, 2003; COD 1534001). The relaxed volume is 2.6% larger. In the measured cell, the relaxed fractional coordinates put every atom within 0.04 Å of its measured place."], "notes_on_the_results": {"notes": ["Relaxed PrNi: space group Cmcm, 4 atoms in the primitive cell, 22.64 Å³ per atom, 7.32 g/cm³", "Neighbours: Pr has 7 Ni (2 at 2.95, 4 at 3.00 and 1 at 3.15 Å) and 8 Pr (2 at 3.67, 4 at 3.78 and 2 at 3.89 Å). Ni has 2 Ni at 2.63 Å (111° apart) and 7 Pr (2 at 2.95, 4 at 3.00 and 1 at 3.15 Å).", "Formation energy: −0.284 eV per atom, from double hcp Pr (space group P6_3/mmc) and ferromagnetic fcc Ni (space group Fm-3m).", "Magnetism: no moments. No lower state came from starting with parallel or opposed spins. Pr's 4f moment is left out, since its 4f electrons are held in the core.", "Band gap (PBE): none, so it is a metal. The density of states at the Fermi level, averaged over about 0.1 eV, is 0.83 per eV per atom."]}, "run_times": {"this_calculation": ["Our DFT code, PBE single point, 16 runs: from 2 s (4 atoms, 384 k-points, light settings) to 21 s (8 atoms, 210 k-points, spin-polarised, light settings) on 4 vCPUs (AMD EPYC), summing to 3.3 min.", "Our DFT code, PBE relaxation (4 atoms, 480 k-points, 7 steps): 17 s on 4 vCPUs (AMD EPYC).", "Our DFT code, PBE relaxation (4 atoms, 2,352 k-points, 9 steps): 25 s on 16 vCPUs (AMD EPYC).", "Our DFT code, PBE single point with band energies (4 atoms, 480 k-points, bands at 369 k-points): 7 s on 4 vCPUs (AMD EPYC).", "Together these used 21 vCPU-minutes."]}}